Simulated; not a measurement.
{"formula": "Pt8Ge", "space_group": "I4/mmm", "property": "electric field gradients and quadrupole couplings", "method": {"name": "r²SCAN", "program": "dft", "known_error": "These runs use's own PAW data, which differ from the ground state's."}, "notes": ["The gradients are for atoms at rest. Vzz is the tensor's principal value of largest size. A coupling is the size of eQVzz/h, for the isotope's tabulated quadrupole moment Q (Stone, IAEA, INDC(NDS)-0833, 2021). A site's number counts its element's sites in the structure's order.", "Spin–orbit coupling is left out, which can move the gradients at and beside Pt. In our tests it moved some heavy elements' by next to nothing, and Bi's in Bi₂Se₃ by over half."], "caution": "Some of these results are doubtful; see the notes after them.", "values": {"sites": {"Pt1": {"Vzz_1e21_V_per_m2": -4.77, "asymmetry": 0.14, "Vzz_axis": "at right angles to c"}, "Pt2": {"Vzz_1e21_V_per_m2": 3.58, "asymmetry": 0.55, "Vzz_axis": "at right angles to c (along its bonds to Ge and Pt)"}, "Ge": {"Vzz_1e21_V_per_m2": 0.49, "asymmetry": 0.0, "isotope": "73Ge", "quadrupole_coupling_size_MHz": 2.31, "highest_NQR_line_MHz": 0.385}}}, "structure": {"cell": {"a": 8.323, "c": 3.95}, "sites": [["Pt", "8h", 0.3364, 0.3364, 0], ["Pt", "8i", 0.3301, 0, 0], ["Ge", "2a", 0, 0, 0]], "relaxed_in": "r²SCAN", "starting_structure": "a calculated one from the Alexandria database"}, "ground_state": {"method": "r²SCAN", "program": "dft", "energy_above_hull_meV_per_atom": 52, "magnetic_order": "none"}, "notes_on_the_results": {"notes": ["By Löwdin's projections in the DFT code, Pt1's d orbitals hold 8.98 electrons, and dxy + dx²−y² − (dxz + dyz)/2 − dz² is +0.06, with z along the axis of Vzz; Pt2's d orbitals hold 8.96 electrons, and dxy + dx²−y² − (dxz + dyz)/2 − dz² is −0.05, with z along the axis of Vzz. These counts move charge from anions to cations, so they compare only between sites with like neighbours, and to about 0.03 electron. A positive imbalance makes Vzz more positive, but uneven p orbitals, which aren't counted, often outweigh it.", "The gradient at Pt1 and Pt2 is what is left of large parts that cancel.", "At Ge, a coarser mesh of k-points may change the gradient by up to a quarter, or by 0.04 × 10²¹ V/m² where it is small.", "We haven't compared a gradient at Pt1 and Pt2 with measurement, so the known error doesn't cover it."]}, "run_times": {"this_property": ["r²SCAN single point with electric field gradients (9 atoms, 3,000 k-points): 50 s on 4 vCPUs (Intel Xeon).", "r²SCAN single point with electric field gradients on a coarser k-mesh as a check (9 atoms, 1,440 k-points): 78 s on 4 vCPUs (Intel Xeon).", "r²SCAN single point (9 atoms, 648 k-points): 29 s on 4 vCPUs (AMD EPYC).", "Together these used 10 vCPU-minutes."]}}